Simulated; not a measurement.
{"formula": "Cs2CeAg2Se4", "space_group": "C2/m", "property": "band gap", "method": {"name": "HSE06, without phonons or spin–orbit coupling, but for the values that name the coupling", "program": "dft", "known_error": "In our three tests on gaps that end in an empty f level, HSE06 without spin–orbit coupling lay 0 to 1.1 eV above the measured optical gap."}, "notes": ["The change that spin–orbit coupling makes to the gap is from HSE06 made self-consistent with it.", "Coordinates of k are in the reciprocal axes of the conventional cell.", "The remaining notes are on the crystal's structure and ground state.", "r²SCAN leaves the 4f electron of trivalent Ce at the Fermi level, which can make an insulator a metal. A partly filled 4f shell has several states in r²SCAN, and a calculation can end in one that is up to 0.1 eV per atom above the lowest."], "caution": "The crystal's structure or ground state is in some doubt; see the notes after the results.", "structure": {"cell": {"a": 15.595, "b": 4.309, "c": 8.402, "beta": 108.58}, "sites": [["Cs", "4i", 0.1358, 0, 0.5674], ["Ag", "4i", 0.319, 0, 0.0174], ["Ce", "2a", 0, 0, 0], ["Se", "4i", 0.1903, 0, 0.1785], ["Se", "4i", 0.4871, 0, 0.2244]], "relaxed_in": "r²SCAN+rVV10", "starting_structure": "a calculated one from the Alexandria database"}, "values": {"band_gap_eV": 1.17, "gap_type": "indirect", "valence_top_at": "Γ", "conduction_bottom_at": "zone-boundary point k = (0.5, 0.5, 0)", "least_direct_gap_eV": 1.45, "least_direct_gap_at": "zone-boundary point k = (0, 0, 0.5)", "band_gap_with_spin_orbit_eV": 1.07, "conduction_bottom_with_spin_orbit_at": "near k = (0, 0.5, 0)", "least_direct_gap_with_spin_orbit_eV": 1.33}, "ground_state": {"method": "r²SCAN+rVV10", "program": "dft", "energy_above_hull_meV_per_atom": 0, "band_gap_eV": 0.43, "magnetic_order": "none"}, "notes_on_the_results": {"notes": ["The remaining notes are on the crystal's structure and ground state.", "Its Ce comes out tetravalent, with no moment, which is doubtful in a compound without N, O, F or Cl: in our tests Ce was trivalent in all 30 such compounds that had a gap and a measured structure, though most of their formulas ask for that. So the real crystal, if it exists, may have moments on Ce, and then a narrower gap or none, whatever the method's usual error."]}, "run_times": {"this_property": ["HSE06 single point with band energies, 2 runs (9 atoms, bands at 4 k-points): 53 s (16 k-points) and 6.5 min (80 k-points) on 16 vCPUs (AMD EPYC).", "r²SCAN+SOC single point with band energies (9 atoms, 60 k-points, with a search for the band edges over many further k-points): 15 s on 16 vCPUs (AMD EPYC).", "HSE06+SOC single point with band energies (9 atoms, 16 k-points, bands at 1 k-point): 4.7 min on 16 vCPUs (AMD EPYC).", "r²SCAN single point, 2 runs (9 atoms): 11 s (36 k-points) and 18 s (144 k-points) on 4 vCPUs.", "r²SCAN single point with band energies (9 atoms, 96 k-points, bands at 138 k-points): 16 s on 16 vCPUs (AMD EPYC).", "r²SCAN single point with band energies (9 atoms, 96 k-points, bands at 31 k-points): 40 s on 4 vCPUs (Intel Xeon).", "Together these used 3.4 vCPU-hours."]}}